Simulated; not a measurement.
{"formula": "RbBr", "space_group": "Fm-3m", "property": "the gap and the moments in a hybrid functional", "method": {"name": "a hybrid functional, starting from the crystal as relaxed in r²SCAN+rVV10", "program": "dft", "settings": {"hybrid": "r2SCAN0"}, "run_in": "r²SCAN0", "as_run": ["The DFT code calculated the crystal as relaxed in r²SCAN+rVV10, with no atom moved, in r²SCAN0, which has 25% exact exchange at every range, with the rest of exchange and correlation from r²SCAN."], "in_general": "Bands and any moments are made self-consistent in the hybrid from the ground state's magnetic order, with atoms held and without spin–orbit coupling. The less a crystal screens, the more exact exchange it needs. In our tests against 125 nonmagnetic solids' measured gaps, HSE06 was mostly nearer where PBE0 gave under 5 eV, which averaged 0.5 too wide. PBE0 was nearer above. Beyond 6.5 eV both fell short. The DFT code gives the levels and the moments, and our own scripts find the band edges among them."}, "notes": ["The DFT code calculated the crystal as relaxed in r²SCAN+rVV10, with no atom moved, in r²SCAN0, which has 25% exact exchange at every range, with the rest of exchange and correlation from r²SCAN."], "values": {"band_gap_by_r²SCAN0_in_eV": 6.55}, "structure": {"cell": {"a": 6.847}, "sites": [["Rb", "4a", 0, 0, 0], ["Br", "4b", 0.5, 0.5, 0.5]], "relaxed_in": "r²SCAN+rVV10", "starting_structure": "a measured one from the Crystallography Open Database"}, "notes_on_the_results": {"notes": ["Band gap (r²SCAN0): 6.55 eV, direct, at Γ. r²SCAN+rVV10's own gap is 4.86 eV, and direct."]}, "run_times": {"this_calculation": ["r²SCAN0 single point (2 atoms, 4×4×4 k-mesh): 3 s on 16 vCPUs (Intel Xeon)."]}}